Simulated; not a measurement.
{"series": "Adatoms on Ta(110) with Sn in a quarter of its top layer", "what_changes": "the adatom", "about": "These values are gathered from the members' own records, and the series may have further members that aren't given here. A pair of members is compared in the methods that have both. The methods disagree on it if two put it in opposite orders, each by more than any stated margin, and it's otherwise too close to tell if one is within that margin. Signs are counted likewise. A percentage is null where the mean size is within the margin. Agreement between methods doesn't show that they're right.", "quantities": [{"quantity": "barrier for hopping, in the easiest direction, in eV", "methods_and_checks": ["Plane-wave PAW in the DFT code. Sites and paths were searched on a learned potential that was corrected to each member's first method, and were converged in every semilocal one, while any hybrid's values are single points. A barrier for hopping is the highest saddle on the lowest route that was found from the adatom's lowest site to a copy of it, less that site's energy. On flat faces, mostly of metals, r²SCAN+rVV10's barriers have a median error of 26% against 87 measurements, which misses our mark of 20%. No strained, capped, alloyed or partly covered metal was among them."], "members": [{"member": "Co", "note": "Its own record lists a doubt.", "r²SCAN+rVV10": 0.972, "PBEsol": 1.329, "RPBE": 1.21}, {"member": "Cu", "r²SCAN+rVV10": 0.761, "PBEsol": 0.767, "RPBE": 0.704}, {"member": "Mo", "r²SCAN+rVV10": 1.483, "PBEsol": 1.621, "RPBE": 1.558}, {"member": "Ru", "note": "Its own record lists a doubt.", "r²SCAN+rVV10": 1.543, "PBEsol": 1.591, "RPBE": 1.388}, {"member": "W", "note": "Its own record lists a doubt, and the adatom is only metastable on the surface. A rearranged structure has an adsorption energy of -6.15 eV in r²SCAN+rVV10.", "r²SCAN+rVV10": 1.949, "PBEsol": 1.893}], "agreement": {"margin": 0.02, "all methods": {"on_each_member's_sign": {"agree": 5, "disagree": 0}, "on_each_pair's_order": {"agree": 9, "disagree": 1}}, "PBEsol against r²SCAN+rVV10": {"on_each_member's_sign": {"agree": 5, "disagree": 0}, "on_each_pair's_order": {"agree": 9, "disagree": 1}, "mean_difference": 0.0986, "mean_absolute_difference_as_percent_of_the_mean_size": 9.0, "mean_absolute_difference_in_changes_between_members_as_percent_of_their_mean_size": 32.5}, "RPBE against r²SCAN+rVV10": {"on_each_member's_sign": {"agree": 4, "disagree": 0}, "on_each_pair's_order": {"agree": 5, "disagree": 1}, "mean_difference": 0.0252, "mean_absolute_difference_as_percent_of_the_mean_size": 11.0, "mean_absolute_difference_in_changes_between_members_as_percent_of_their_mean_size": 45.9}}}, {"quantity": "barrier for exchange with a surface atom, in eV", "methods_and_checks": ["Plane-wave PAW in the DFT code. Sites and paths were searched on a learned potential that was corrected to each member's first method, and were converged in every semilocal one, while any hybrid's values are single points. In an exchange the adatom takes a surface atom's place, and that atom becomes the adatom. On flat faces, mostly of metals, r²SCAN+rVV10's barriers have a median error of 26% against 87 measurements, which misses our mark of 20%. No strained, capped, alloyed or partly covered metal was among them."], "members": [{"member": "Co", "note": "Its own record lists a doubt.", "r²SCAN+rVV10": 0.774, "PBEsol": 0.603, "RPBE": 0.596}, {"member": "Cu", "r²SCAN+rVV10": 1.137, "PBEsol": 1.093, "RPBE": 1.031}, {"member": "Mo", "r²SCAN+rVV10": 1.033, "PBEsol": 0.924, "RPBE": 0.812}, {"member": "W", "note": "Its own record lists a doubt, and the adatom is only metastable on the surface. A rearranged structure has an adsorption energy of -6.15 eV in r²SCAN+rVV10.", "r²SCAN+rVV10": 0.984, "RPBE": 0.793}], "agreement": {"margin": 0.02, "all methods": {"on_each_member's_sign": {"agree": 4, "disagree": 0}, "on_each_pair's_order": {"agree": 5, "disagree": 0, "too_close_to_tell": 1}}, "RPBE against r²SCAN+rVV10": {"on_each_member's_sign": {"agree": 4, "disagree": 0}, "on_each_pair's_order": {"agree": 5, "disagree": 0, "too_close_to_tell": 1}, "mean_difference": -0.174, "mean_absolute_difference_as_percent_of_the_mean_size": 17.7, "mean_absolute_difference_in_changes_between_members_as_percent_of_their_mean_size": 31.5}, "PBEsol against r²SCAN+rVV10": {"on_each_member's_sign": {"agree": 3, "disagree": 0}, "on_each_pair's_order": {"agree": 3, "disagree": 0}, "mean_difference": -0.108, "mean_absolute_difference_as_percent_of_the_mean_size": 11.0, "mean_absolute_difference_in_changes_between_members_as_percent_of_their_mean_size": 35.0}}}, {"quantity": "adsorption energy, in eV", "methods_and_checks": ["Plane-wave PAW in the DFT code. Sites and paths were searched on a learned potential that was corrected to each member's first method, and were converged in every semilocal one, while any hybrid's values are single points. An adsorption energy is from the clean slab and the free atom, and is negative where the atom binds. Against 26 measured adsorption energies of metal atoms, nearly all on metals, r²SCAN+rVV10's median error is 26% (0.53 eV; always guessing the measured median gives 15%), and it binds too strongly in 21. That misses our mark of 10%."], "members": [{"member": "Co", "note": "Its own record lists a doubt.", "r²SCAN+rVV10": -4.077, "PBEsol": -5.171, "RPBE": -3.918}, {"member": "Cu", "r²SCAN+rVV10": -3.713, "PBEsol": -3.698, "RPBE": -2.93}, {"member": "Mo", "r²SCAN+rVV10": -4.125, "PBEsol": -5.193, "RPBE": -4.024}, {"member": "Ru", "note": "Its own record lists a doubt.", "r²SCAN+rVV10": -6.198, "PBEsol": -7.158, "RPBE": -5.794}, {"member": "W", "note": "Its own record lists a doubt, and the adatom is only metastable on the surface. A rearranged structure has an adsorption energy of -6.15 eV in r²SCAN+rVV10.", "r²SCAN+rVV10": -5.65, "PBEsol": -6.505, "RPBE": -5.3}], "agreement": {"margin": 0.02, "all methods": {"on_each_member's_sign": {"agree": 5, "disagree": 0}, "on_each_pair's_order": {"agree": 10, "disagree": 0}}, "PBEsol against r²SCAN+rVV10": {"on_each_member's_sign": {"agree": 5, "disagree": 0}, "on_each_pair's_order": {"agree": 10, "disagree": 0}, "mean_difference": -0.792, "mean_absolute_difference_as_percent_of_the_mean_size": 16.8, "mean_absolute_difference_in_changes_between_members_as_percent_of_their_mean_size": 37.2}, "RPBE against r²SCAN+rVV10": {"on_each_member's_sign": {"agree": 5, "disagree": 0}, "on_each_pair's_order": {"agree": 10, "disagree": 0}, "mean_difference": 0.359, "mean_absolute_difference_as_percent_of_the_mean_size": 7.6, "mean_absolute_difference_in_changes_between_members_as_percent_of_their_mean_size": 24.6}}}]}